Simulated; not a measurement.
{"formula": "CaSc2Ga4", "space_group": "Immm", "property": "plasma frequency and Fermi velocity", "method": {"name": "r²SCAN", "program": "The DFT code and BoltzTraP2 26.3.1", "known_error": "In our tests on 28 metals, its plasma frequencies missed the measured ones by 13% in the median and were mostly too high, most of all in the magnets Fe and FeSn, at 1.7 and 2.6 times the measured."}, "notes": ["BoltzTraP2 interpolated the bands from 627 irreducible k-points. The sums over the Fermi surface are at 300 K, without spin–orbit coupling. The plasma frequency is Drude's, unscreened. All electrons are taken to have one mean free path λ, which isn't calculated. Correlations that make electrons heavier are left out."], "values": {"plasma_frequency_eV": 3.42, "rms_fermi_velocity_1e5_m_per_s": 3.94, "resistivity_times_mean_free_path_1e-16_ohm_m2": 17.9, "lowest_plasma_frequency_eV": 2.35, "highest_plasma_frequency_eV": 4.54, "resistivity_times_mean_free_path_along_best_axis_1e-16_ohm_m2": 10.8, "resistivity_times_mean_free_path_along_worst_axis_1e-16_ohm_m2": 35.4}, "structure": {"cell": {"a": 4.005, "b": 4.09, "c": 17.758}, "sites": [["Ca", "2a", 0, 0, 0], ["Sc", "4j", 0.5, 0, 0.3116], ["Ga", "4i", 0, 0, 0.429], ["Ga", "4j", 0.5, 0, 0.153]], "relaxed_in": "r²SCAN", "starting_structure": "a calculated one from the Alexandria database"}, "ground_state": {"method": "r²SCAN", "program": "dft", "energy_above_hull_meV_per_atom": 51, "magnetic_order": "none"}, "notes_on_the_results": {"notes": ["The plasma frequency is 4.54 eV along a, 3.00 along b and 2.35 along c, with a root mean square of 3.42. On their own k-mesh, these sums have 0.60 states per eV and atom at the Fermi level.", "The resistivity times λ is 10.8 × 10⁻¹⁶ Ω m² along a, 21.5 along b and 35.4 along c, with a harmonic mean of 17.9."]}, "run_times": {"this_property": ["r²SCAN single point with band energies (7 atoms, 320 k-points, bands at 98 k-points): 15 s on 4 vCPUs (AMD EPYC).", "r²SCAN single point with band energies, 4 runs (7 atoms, 320 k-points): from 10 s (bands at 282 k-points) to 17 s (bands at 320 k-points) on 16 vCPUs (AMD EPYC), summing to 52 s.", "BoltzTraP2, band interpolation and Boltzmann transport, 3 runs (7 atoms, 7 bands): from 4 s (98 irreducible k-points) to 5 s (627 irreducible k-points) on 4 vCPUs (AMD EPYC), summing to 13 s.", "Together these used 16 vCPU-minutes."]}}